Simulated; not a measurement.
{"formula": "Mg14ZnSi", "space_group": "Amm2", "property": "Bader charges", "method": {"name": "r²SCAN, with Bader's analysis of the density", "program": "our DFT code", "known_error": "In our tests on over 100 crystals, our DFT code's and VASP's mean charges of an element differed by 0.01 e in the median, and by about 0.3 e at most, in perchlorates, where our DFT code's match a calculation with all the electrons."}, "notes": ["A Bader charge is not an oxidation state: in a salt it's usually smaller, and in an alloy it also counts how the atoms share the space.", "Our own script averages the atoms' charges, and gives any maximum of the density on a bond between two like atoms of a non-metal or metalloid to those atoms.", "Electrons between the atoms, as in an electride, count as an atom's unless the density has a maximum there."], "caution": "Some of these results are doubtful; see the notes after them.", "structure": {"cell": {"a": 9.971, "b": 6.371, "c": 10.698}, "sites": [["Mg", "2a", 0, 0, -0.0001], ["Mg", "2a", 0, 0, 0.5], ["Mg", "4c", 0.2515, 0, 0.1712], ["Mg", "4c", 0.2528, 0, 0.6713], ["Mg", "4d", 0, 0.2494, 0.7539], ["Mg", "4e", 0.5, 0.2492, 0.2401], ["Mg", "8f", 0.2705, 0.2502, 0.4255], ["Zn", "2b", 0.5, 0, 0.0056], ["Si", "2b", 0.5, 0, 0.5058]], "relaxed_in": "r²SCAN", "starting_structure": "a calculated one from the Alexandria database"}, "values": {"mean_charges_e": {"Mg": null, "Zn": -2.79, "Si": -3.03}, "mean_basin_volumes_Å3": {"Mg": 13.9, "Zn": 43.7, "Si": 46.1}, "electrons_outside_the_atoms_per_formula_unit": null}, "ground_state": {"method": "r²SCAN", "program": "our DFT code", "energy_above_hull_meV_per_atom": 87, "magnetic_order": "none"}, "notes_on_the_results": {"notes": ["The density has maxima away from the nuclei, whose 5.71 electrons per formula unit belong to no atom.", "Some are so faint that a small change of the density could remove them. Mg has +0.82 e with them and about +0.70 without, so its charge is not settled.", "The basins leave out 16% of the cell, where the density is under 0.001 electrons per bohr³ or belongs to no atom."]}, "run_times": {"this_property": ["Our DFT code, r²SCAN single point with Bader charges (16 atoms, 640 k-points): 49 s on 16 vCPUs (Intel Xeon)."]}}